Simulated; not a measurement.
{"formula": "RhPd2Sn4", "space_group": "R-3m", "property": "plasma frequency and Fermi velocity", "method": {"name": "r²SCAN", "program": "The DFT code and BoltzTraP2 26.3.1", "known_error": "In our tests on 28 metals, its plasma frequencies missed the measured ones by 13% in the median and were mostly too high, most of all in the magnets Fe and FeSn, at 1.7 and 2.6 times the measured."}, "notes": ["BoltzTraP2 interpolated the bands from 169 irreducible k-points. The sums over the Fermi surface are at 300 K, without spin–orbit coupling. The plasma frequency is Drude's, unscreened. All electrons are taken to have one mean free path λ, which isn't calculated. Correlations that make electrons heavier are left out."], "structure": {"cell": {"a": 4.205, "c": 28.601}, "sites": [["Rh", "3a", 0, 0, 0], ["Pd", "6c", 0, 0, 0.0965], ["Sn", "6c", 0, 0, 0.1988], ["Sn", "6c", 0, 0, 0.3764]], "relaxed_in": "r²SCAN", "starting_structure": "a calculated one from the Alexandria database"}, "values": {"plasma_frequency_eV": 6.21, "rms_fermi_velocity_1e5_m_per_s": 9.61, "resistivity_times_mean_free_path_1e-16_ohm_m2": 12.4, "lowest_plasma_frequency_eV": 4.4, "highest_plasma_frequency_eV": 6.94, "resistivity_times_mean_free_path_along_best_axis_1e-16_ohm_m2": 10.0, "resistivity_times_mean_free_path_along_worst_axis_1e-16_ohm_m2": 23.9}, "ground_state": {"method": "r²SCAN", "program": "dft", "energy_above_hull_meV_per_atom": 61, "magnetic_order": "none"}, "notes_on_the_results": {"notes": ["The plasma frequency is 6.94 eV in the ab plane and 4.40 along c, with a root mean square of 6.21. On their own k-mesh, these sums have 0.33 states per eV and atom at the Fermi level.", "The resistivity times λ is 10.0 × 10⁻¹⁶ Ω m² in the ab plane and 23.9 along c, with a harmonic mean of 12.4."]}, "run_times": {"this_property": ["r²SCAN single point with band energies, 2 runs (7 atoms, 392 k-points): 23 s (bands at 66 k-points) and 35 s (bands at 169 k-points) on 4 vCPUs (AMD EPYC).", "r²SCAN single point with band energies (7 atoms, 392 k-points, bands at 320 k-points): 14 s on 16 vCPUs (AMD EPYC).", "BoltzTraP2, band interpolation and Boltzmann transport, 2 runs (7 atoms, 6 bands): 11 s (169 irreducible k-points) and 13 s (66 irreducible k-points) on 4 vCPUs (AMD EPYC).", "Together these used 9.2 vCPU-minutes."]}}